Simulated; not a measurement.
{"guest": "In", "face": "Al₃Ta(110)", "about": "In in place of Al, from the face inwards. That bears on whether it gathers at the face of a growing film of Al3Ta, or is buried in it. The face was cut from the crystal with a = 3.85, c = 8.55 Å, with Al outermost.", "method": "Plane-wave PAW DFT in VASP 6.6.1, with its usual datasets at 450 eV. rev-vdW-DF2 made the structures, from the proposals of the learned potential PET-MAD. RPBE, BEEF-vdW and r²SCAN+rVV10 are single points on those, with all lengths scaled to each one's own lattice. The face is an ideal one, in a small cell with no other defect, and energies are electronic unless they say otherwise. The slab is Al42Ta12, 10.8 Å thick with its lowest 18 atoms held, in a cell of 0.70 nm² by 24.4 Å. Its k-mesh is 3×3 for structures and 4×4 shifted for energies, which are extrapolated from a Gaussian smearing of 0.2 eV, and have a dipole correction. The slab's runs have no spin, and each state was tested for a magnet from one start in rev-vdW-DF2. Against rev-vdW-DF2's, lengths are +0.9% in RPBE, +0.2% in BEEF-vdW, -0.5% in r²SCAN+rVV10. The guest is counted from InH3 less 3/2 H2, in the gas, and the atom that it replaces from solid Al, which needn't be in equilibrium with this compound.", "search": "One Al atom was replaced in each of 4 of its planes, which belong to 2 unlike sublattices. Energies are compared within each. At each site, PET-MAD relaxed 32 starts up to 1.5 Å off the site, and DFT the lowest one or two that stayed within 2.4 Å of it and left the other atoms on theirs. Any structure in which whole planes of the film had slid was set aside, even if lower, since these values are for the unfaulted film. The guest may be lower between the atoms, on top of the face, or where a neighbour has filled the site, none of which is sought here, and nor is any barrier.", "known_errors": ["Our check against measurements, mostly quoted ones, had only lone atoms in pure metals, with no halogen and only two on a lattice site. It added the interstitials' zero-point energies. For the deepest H's energy against the enthalpy of solution in the bulk, in 14 cases (H), rev-vdW-DF2 was off by a mean 0.11 eV (24% of their mean size), and by 21% in the changes between them, which met our mark. The first figure is 42% in RPBE, 52% in BEEF-vdW and 23% in r²SCAN+rVV10. For the face's state against the deepest, beside the enthalpy of segregation, in 15 cases (C, S, Si and H), rev-vdW-DF2 was off by a mean 0.29 eV (23% of their mean size), and by 56% in the changes between them, which missed our mark. The first figure is 25% in RPBE, 25% in BEEF-vdW and 30% in r²SCAN+rVV10. Those on a lattice site were off by 0.70 eV (50%) and 0.75 eV (79%), against measurements that we had marked beforehand as weak.", "In random samples, the differences between a case's states and tops moved by a mean 0.01 eV (1% of their mean size) and at most 0.10 eV, in 174 cases, with two more k-points each way in rev-vdW-DF2. Lone atoms' formation energies then moved by a mean 0.01 eV (1% of their mean size) and at most 0.14 eV, in 171 cases. The Bader charges' grid wasn't tested.", "Our DFT code, a second code with its own datasets, differed on the energies between states and tops by a mean 0.02 eV (1% of their mean size) and at most 0.14 eV, in 122 cases, and in r²SCAN+rVV10 by a mean 0.02 eV (1% of their mean size) and at most 0.15 eV, in 122 cases. It didn't repeat the formation energies.", "On lattice sites, a larger slab moved those differences in rev-vdW-DF2 by a mean 0.11 eV (13% of their mean size) and at most 0.53 eV, in 18 cases, and the formation energies by a mean 0.09 eV (5% of their mean size) and at most 0.59 eV, in 20 cases.", "Between the atoms, a larger slab moved those differences in rev-vdW-DF2 by a mean 0.08 eV (4% of their mean size) and at most 0.37 eV, in 9 cases, and the formation energies by a mean 0.05 eV (4% of their mean size) and at most 0.20 eV, in 9 cases.", "With three times the starts, on the same potential, 1 of 119 states and 1 of 15 tops were new or over 0.05 eV lower."], "sites": [{"site_under_the_outermost_atoms_Å": 0.0, "sublattice": "A", "the_guest_lies": "in the site", "formation_energy_eV": {"rev-vdW-DF2": -1.95, "RPBE": -1.55, "BEEF-vdW": -1.83, "r²SCAN+rVV10": -1.95, "range": "0.40 eV, 22% of their mean size", "signs": "agree"}, "energy_over_that_at_5.3_Å_eV": {"rev-vdW-DF2": -0.92, "RPBE": -1.03, "BEEF-vdW": -1.09, "r²SCAN+rVV10": -0.98, "range": "0.17 eV, 17% of their mean size", "signs": "agree"}, "in_rev-vdW-DF2": {"move_off_the_site_Å": 0.31, "height_over_the_clean_face's_outermost_atoms_Å": 0.31, "nearest_neighbours_Å": {"Al": [2.78, 2.78, 2.89, 2.9, 2.9], "Ta": [3.0, 3.0]}, "bader_charge_e": -0.5, "largest_move_of_a_film_atom_Å": 0.05, "it_and_its_neighbours_Å": "In 0.00 0.00 0.31; Al -0.01 -2.76 0.00; Al 0.01 2.76 0.00; Al 0.00 0.00 -2.59; Al -2.15 -1.36 -1.08; Al 2.15 1.36 -1.08; Ta 2.16 -1.37 -1.26; Ta -2.16 1.38 -1.26"}}, {"site_under_the_outermost_atoms_Å": 1.1, "sublattice": "B", "the_guest_lies": "in the site", "formation_energy_eV": {"rev-vdW-DF2": -1.31, "RPBE": -0.85, "BEEF-vdW": -1.08, "r²SCAN+rVV10": -1.27, "range": "0.46 eV, 41% of their mean size", "signs": "agree"}, "energy_over_that_at_4.0_Å_eV": {"rev-vdW-DF2": -0.45, "RPBE": -0.49, "BEEF-vdW": -0.51, "r²SCAN+rVV10": -0.47, "range": "0.06 eV, 12% of their mean size", "signs": "agree"}, "in_rev-vdW-DF2": {"move_off_the_site_Å": 0.31, "height_over_the_clean_face's_outermost_atoms_Å": -0.75, "nearest_neighbours_Å": {"Al": [2.74, 2.74, 2.74, 2.74, 3.16, 3.16, 3.16, 3.17], "Ta": [2.8, 2.8, 3.23]}, "bader_charge_e": -0.68, "largest_move_of_a_film_atom_Å": 0.11, "it_and_its_neighbours_Å": "In 0.00 0.00 -0.75; Al 2.23 -1.39 0.02; Al -2.23 -1.39 0.02; Al -2.23 1.39 0.02; Al 2.23 1.39 0.02; Ta 0.00 -2.76 -1.25; Ta 0.00 2.76 -1.25; Al -2.14 -1.36 -2.64; Al 2.14 -1.36 -2.64; Al -2.14 1.36 -2.64; Al 2.14 1.36 -2.64; Ta 0.00 0.00 -3.98"}}, {"site_under_the_outermost_atoms_Å": 4.0, "sublattice": "B", "the_guest_lies": "in the site", "formation_energy_eV": {"rev-vdW-DF2": -0.86, "RPBE": -0.36, "BEEF-vdW": -0.57, "r²SCAN+rVV10": -0.81, "range": "0.50 eV, 77% of their mean size", "signs": "agree"}, "in_rev-vdW-DF2": {"move_off_the_site_Å": 0.04, "height_over_the_clean_face's_outermost_atoms_Å": -3.93, "nearest_neighbours_Å": {"Ta": [2.77, 2.77, 2.79, 2.79], "Al": [2.89, 2.89, 2.89, 2.89, 2.93, 2.93, 2.93, 2.93]}, "bader_charge_e": -0.54, "largest_move_of_a_film_atom_Å": 0.12, "it_and_its_neighbours_Å": "In 0.00 0.00 -3.93; Ta 0.00 -2.77 -3.95; Ta 0.00 2.77 -3.95; Ta 0.00 0.00 -1.14; Ta 0.00 0.00 -6.72; Al 2.16 1.38 -2.59; Al 2.16 -1.38 -2.59; Al -2.17 1.38 -2.59; Al -2.17 -1.38 -2.59; Al 2.16 -1.38 -5.34; Al 2.16 1.38 -5.34; Al -2.16 1.38 -5.34; Al -2.16 -1.38 -5.34"}}, {"site_under_the_outermost_atoms_Å": 5.3, "sublattice": "A", "the_guest_lies": "in the site", "formation_energy_eV": {"rev-vdW-DF2": -1.03, "RPBE": -0.52, "BEEF-vdW": -0.74, "r²SCAN+rVV10": -0.98, "range": "0.51 eV, 62% of their mean size", "signs": "agree"}, "in_rev-vdW-DF2": {"move_off_the_site_Å": 0.03, "height_over_the_clean_face's_outermost_atoms_Å": -5.31, "nearest_neighbours_Å": {"Al": [2.76, 2.76, 2.77, 2.77, 2.92, 2.92, 2.93, 2.93], "Ta": [2.92, 2.92, 2.92, 2.92]}, "bader_charge_e": -0.77, "largest_move_of_a_film_atom_Å": 0.09, "it_and_its_neighbours_Å": "In 0.00 0.00 -5.31; Al 0.00 0.00 -8.07; Al 0.00 0.00 -2.54; Al 0.00 -2.77 -5.33; Al 0.00 2.77 -5.33; Ta -2.17 -1.38 -6.68; Ta 2.17 1.38 -6.68; Ta 2.17 -1.38 -3.92; Ta -2.17 1.38 -3.92; Al -2.19 -1.37 -3.93; Al 2.19 1.37 -3.93; Al -2.19 1.37 -6.69; Al 2.19 -1.37 -6.69"}}], "run_times": ["rev-vdW-DF2 single points on a crystal at several volumes in VASP, 2 runs (1 to 4 atoms): 364 to 444 s each on 16 vCPUs (AMD EPYC).", "RPBE single points on a crystal at several volumes in VASP, 2 runs (1 to 4 atoms): 19 to 73 s each on 16 vCPUs (AMD EPYC).", "BEEF-vdW single points on a crystal at several volumes in VASP, 2 runs (1 to 4 atoms): 347 to 571 s each on 16 vCPUs (AMD EPYC).", "r²SCAN+rVV10 single points on a crystal at several volumes in VASP, 2 runs (1 to 4 atoms): 100 to 232 s each on 16 vCPUs (AMD EPYC).", "a search with the learned potential PET-MAD, 5 runs (54 atoms): 43 to 50 s each on 16 vCPUs (AMD EPYC).", "rev-vdW-DF2 relaxation of a slab in VASP, with the learned potential PET-MAD choosing the steps, 6 runs (54 atoms): 358 to 564 s each on 16 vCPUs (AMD EPYC, Intel Xeon).", "rev-vdW-DF2 single point on a slab in VASP, with Bader's charges by critic2, 5 runs (54 atoms): 321 to 518 s each on 16 vCPUs (AMD EPYC, Intel Xeon).", "RPBE, BEEF-vdW and r²SCAN+rVV10 single points on a slab in VASP, 5 runs (54 atoms): 1,048 to 1,928 s each on 16 vCPUs (AMD EPYC, Intel Xeon).", "rev-vdW-DF2 test for spin in VASP, 5 runs (54 atoms): 796 to 2,619 s each on 16 vCPUs (AMD EPYC, Intel Xeon).", "rev-vdW-DF2 relaxation of a molecule, and its single points in four functionals, in VASP, 2 runs (2 to 4 atoms): 132 to 344 s each on 16 vCPUs (AMD EPYC)."]}